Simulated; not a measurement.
{"formula": "CoSn3", "space_group": "Cmce", "property": "dilute substitutional solute", "of": {"solute": "Al"}, "method": {"name": "r²SCAN supercell, relaxed in a fixed cell and corrected for its strain", "program": "dft", "known_error": "In pure non-magnetic metals, plain r²SCAN missed 22 measured heats of solution by 0.13 eV on average and up to 0.5, 32 changes of volume by 0.6 Å³ and up to 3.8, with transition metals' the worst, and 18 bindings with a vacancy by 0.07 eV and up to 0.2, and all three heats at saturation were 0.3 to 0.7 eV too high; no compound was checked; no magnet was checked in this functional."}, "notes": ["One atom of Al took the place of one of Sn or Co in an antiferromagnetic supercell of 64 atoms that repeats every 8.9 Å, and the atoms were relaxed in the fixed cell. Each of three unlike sites was calculated.", "An element's sites are numbered in the order in which the structure lists them.", "The values leave out spin–orbit coupling.", "The remaining notes are on the crystal's structure and ground state.", "r²SCAN puts the magnetic metals Cr, Fe and Co too low in energy beside many of their compounds, so one that has been made can seem unstable, most of all where that element is among its competing phases. r²SCAN puts grey tin, the reference for Sn, about 0.1 eV per atom too far below white tin, the metal (against the real difference in Mehl et al., arXiv:2010.07168). So a metal's formation energy can be about 0.1 eV too high for each Sn atom, as our fit to measured intermetallics also finds, with a wide scatter. That changes its energy above the hull only where elemental Sn is a competing phase.", "r²SCAN can give a metal moments that are too large, or that the real one lacks, and can choose the wrong order."], "caution": "Some of these results are doubtful; see the notes after them.", "values": {"heat_of_solution_from_its_element_eV": null, "heat_of_solution_at_saturation_eV": null, "change_of_volume_Å3_per_solute_atom": null}, "structure": {"cell": {"a": 17.213, "b": 6.259, "c": 6.277}, "sites": [["Co", "8d", 0.0789, 0, 0], ["Sn", "8f", 0, 0.162, 0.3386], ["Sn", "16g", 0.1652, 0.2036, 0.7046]], "relaxed_in": "r²SCAN", "starting_structure": "a calculated one from the Materials Project"}, "ground_state": {"method": "r²SCAN", "program": "dft", "energy_above_hull_meV_per_atom": 92, "magnetic_order": "antiferromagnetic"}, "notes_on_the_results": {"notes": ["With the Al on Co, a check fails. It changes the moments of atoms over 5.1 Å away by up to 0.6 μB, so the supercell has left the crystal's magnetic state. So the numbers below are only as calculated, and none counts as a value.", "Its heat of solution on Sn1 is −0.33 eV, counted from fcc Al (space group Fm-3m), so dissolving it gives off heat. By these energies the host lies above a mixture of other phases, and so can't grow in equilibrium. The conditions that those would set stand in for its growth, with a chemical potential, counted from the element at 0 K, of 0.00 eV for Sn. The heat would be −0.16 eV on Sn2 and 0.55 eV on Co. At saturation the heat on Sn1 is 0.74 eV, with chemical potentials, counted from the elements at 0 K, of −1.07 eV for Al and 0.00 eV for Sn, in equilibrium with elemental Co, elemental Sn and solid CoAl from the Materials Project. The higher the heat at saturation, the less dissolves. The host lies 92 meV per atom above its competing phases of other formulas, and is taken as level with them for the chemical potentials, which is a convention: setting them by the host and some of those phases could move a heat by many times that much.", "With the Al on Sn1, relaxing moves the nearest atoms: 4 Co by 0.02 Å inwards; 3 Sn by 0.11 Å inwards on average. The Al ends 0.10 Å off the site, and as nearest neighbours has 4 Co at 2.66 Å and 3 Sn at 2.81 to 2.96 Å. By the cell's stress and the host's bulk modulus, each atom of Al would shrink the crystal by 7.3 Å³, or 34% of a mean atom's volume. The Al has next to no moment.", "On Sn2 the Al would change the volume by −4.7 Å³, and has 2 Co at 2.56 Å and 6 Sn at 2.86 to 3.09 Å.", "No site between the atoms was calculated. Each cell was relaxed again after the Al had been pushed 0.3 Å off its place, so that no symmetry could hold it. That gained no more than 0.02 eV. A lower form may still have been missed. Zero-point motion and the entropy of vibrations are left out."]}, "run_times": {"this_property": ["Choice of a supercell: 3 s on 16 vCPUs (AMD EPYC).", "r²SCAN single point (32 atoms, 200 k-points, spin-polarised): 81 s on 16 vCPUs (AMD EPYC).", "r²SCAN single point, 8 runs (spin-polarised): from 84 s (32 atoms, 200 k-points) to 12 min (64 atoms, 100 k-points) on 16 vCPUs (AMD EPYC), summing to 63 min.", "r²SCAN relaxation in a fixed cell, 9 runs (64 atoms, 16 k-points, spin-polarised): from 4.5 min (5 steps) to 6.2 min (9 steps) on 16 vCPUs (AMD EPYC), summing to 46 min.", "Together these used 30 vCPU-hours.", "Its runs, timed or not, include those on the perfect crystal, but not any shared ones behind its elements' energies and its competing phases."]}}